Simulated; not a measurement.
{"formula": "CsKCu2I4", "space_group": "I222", "property": "effective masses", "method": {"name": "r²SCAN+rVV10 without spin–orbit coupling or phonons, as the bare bands' conductivity masses, averaged over each edge's carriers at 300 K", "program": "The DFT code and BoltzTraP2 26.3.1", "known_error": "We have no test on bands as narrow as its holes', whose masses depend strongly on the functional, and whose real carriers often hop as small polarons, while in our tests the electrons' masses of 12 semiconductors were 8% off HSE06's."}, "notes": ["A carrier's mass is the harmonic mean over directions.", "The distance to the next band is the least at one k-point, among the states within 0.1 eV of the edge.", "A density-of-states mass gives the effective density of states at 300 K, and can lie under the conductivity mass where a band isn't parabolic.", "Spin–orbit coupling on its heavy atoms can change the masses markedly.", "Coordinates of k are in the reciprocal axes of the conventional cell.", "The remaining notes are on the crystal's structure and ground state.", "r²SCAN binds monovalent Cu in halides too weakly against divalent Cu and the metal, by 0.3 to 0.5 eV for each Cu atom in our tests against measurement. So it makes the real CuCl, CuBr and CuI unstable, and halides with less Cu too stable.", "r²SCAN+rVV10 puts Cu's and Ag's filled d levels too high, so such a compound's gap is typically 1 to 2 eV too narrow, and can close."], "structure": {"cell": {"a": 8.345, "b": 8.802, "c": 8.72}, "sites": [["Cs", "2a", 0, 0, 0], ["K", "2c", 0, 0, 0.5], ["Cu", "4j", 0, 0.5, 0.1453], ["I", "8k", 0.2061, 0.3149, 0.7913]], "relaxed_in": "r²SCAN+rVV10", "starting_structure": "a calculated one from the Alexandria database"}, "values": {"electron_mass_mₑ": 2.1, "electron_masses_by_direction_mₑ": {"along c": 1.7, "along a": 2.0, "along b": 2.8}, "electron_density_of_states_mass_mₑ": 1.5, "effective_density_of_conduction_states_at_300_K_per_cm3": 4.7e+19, "conduction_bottom_at": "Γ", "distance_to_the_next_conduction_band_eV": 1.16, "hole_mass_mₑ": 7.1, "hole_masses_by_direction_mₑ": {"along c": 5.1, "along b": 7.7, "along a": 10}, "hole_density_of_states_mass_mₑ": 5.8, "effective_density_of_valence_states_at_300_K_per_cm3": 3.5e+20, "valence_top_at": "zone-boundary point k = (0, 1, 0)", "distance_to_the_next_valence_band_eV": 0.19}, "ground_state": {"method": "r²SCAN+rVV10", "program": "dft", "energy_above_hull_meV_per_atom": 95, "magnetic_order": "none"}, "run_times": {"this_property": ["r²SCAN+rVV10 single point with band energies, 2 runs (8 atoms, 3×3×3 k-mesh): 25 s (bands at 25 k-points) and 31 s (bands at 38 k-points) on 4 vCPUs (Intel Xeon).", "r²SCAN+rVV10 single point with band energies, 3 runs (8 atoms, 3×3×3 k-mesh): from 20 s (bands at 216 k-points) to 35 s (bands at 320 k-points) on 16 vCPUs (Intel Xeon), summing to 89 s.", "BoltzTraP2, band interpolation and Boltzmann transport (8 atoms, 5 bands, 239 irreducible k-points): 5 s on 4 vCPUs (AMD EPYC).", "Together these used 28 vCPU-minutes."]}}